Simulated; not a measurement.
{"fragment": "BO", "formula": "BO", "face": "Ir(211)", "about": "Part of a survey of atoms and small clusters of C, B, Si and P, some with N or O, which a precursor or co-reactant might leave in the thermal atomic layer deposition of Ir on itself. The slab was cut from the crystal at rev-vdW-DF2's lattice (a = 3.859 Å), and is 8.5 Å thick, with its lowest 50% of atoms held. It has (111) terraces three atoms wide, between (100) steps. In rev-vdW-DF2's tests of this slab with Cl, CO and an adatom, a finer k-mesh than the energies' moved an energy of adsorption by up to 0.008 eV (0.4%), a wider cell (where the site was the same) by 0.009 eV (0.5%), and more held layers by 0.02 eV (1.2%), where the percentages are of those energies' mean size.", "method": "Plane-wave PAW DFT. rev-vdW-DF2 made the structures and vibrations, from starts that learned potentials proposed, and r²SCAN+rVV10, optB88-vdW and RPBE are single points on those structures. optB88-vdW is close kin to rev-vdW-DF2, so their agreement shows little, and RPBE has no dispersion, so it binds large fragments too weakly. A star marks what is adsorbed. Each fragment is alone in its cell on a clean face, where a film that grows is crowded and rough. Energies are electronic, with no zero-point energy unless they say so. The slab is Ir72, with its lowest 36 atoms held, in a cell of 1.09 nm² by 25 Å, with a dipole correction. Its k-mesh is 2×2 shifted for structures and 3×3 shifted for energies, which are extrapolated from a Gaussian smearing of 0.2 eV. Each energy had a search for lower electronic states. rev-vdW-DF2's also tested for a magnet, and the other methods have spin only where it found one. Free molecules and solids were relaxed in rev-vdW-DF2 too, in cells and meshes of their own, and each method has one cutoff for them and the slab. Atoms count as bonded within 1.22 times the sum of their covalent radii plus 0.1 Å, and hollows of different stacking aren't told apart. Wavenumbers are with the slab held still, so by the reduced mass the stretch of a bond to one of its atoms is too low, by up to about half where that atom is much the lighter.", "search": "The learned potential PET-MAD relaxed 40 starts, which were made by docking it at random sites. It then tried 16 changes to the lowest. Another learned potential relaxed 48 more starts. DFT relaxed 5 of the proposed structures.", "known_errors": ["Against 9 binding energies of H, O and small molecules on Ru, Rh and Ir, derived from measurements, the mean absolute error was 0.33 eV (29% of the mean size) in rev-vdW-DF2, 0.49 (43%) in r²SCAN+rVV10, 0.33 (29%) in optB88-vdW and 0.29 (25%) in RPBE. In rev-vdW-DF2, all of them were too strong. RPBE's error is mostly that of NH₃ and two alkanes, which it binds too weakly or not at all. In rev-vdW-DF2, 7 differences between them of over 0.2 eV (0.61 on average) were 25% off, and 100% had the right sign. So rev-vdW-DF2 missed our pass mark (0.2 eV and 25%, with differences under 50% off and 85% right in sign). Trends between faces are barely tested. No measured case had a halogen, a precursor or a large ligand, or was on Mo or a compound.", "No measured case had B, Si, P, a bare cluster or a C–C scission, and the error in an energy of formation grows with each atom.", "A random 75 early fragments were searched again, about three times as hard and from another seed. In rev-vdW-DF2 that found a state over 0.1 eV lower (3% of a mean formation energy) in 6 of them, by at most 0.8 eV. The larger ones among them had had about 50 to 65 starts on PET-MAD, where later ones have 112."], "formation_energy_eV": {"reaction": "BH3(g) + H2O(g) → BO* + 2.5 H2(g)", "rev-vdW-DF2": -2.65, "r²SCAN+rVV10": -2.83, "optB88-vdW": -2.54, "RPBE": -2.0, "range": "0.83 eV, 33% of their mean size (0.29 eV without RPBE)", "signs": "agree"}, "in_rev-vdW-DF2": {"bonded": "B to 3 Ir; O to 2 Ir", "bonds_to_the_slab_Å": {"B1–Ir(s)": [2.13, 2.13, 2.25], "O2–Ir(s)": [2.24, 2.24]}, "own_bonds_Å": {"B1–O2": 1.36}, "bader_charge_e": -0.18, "bader_charges_e": {"B1": 1.07, "O2": -1.25}, "work_function_eV": {"clean": 5.53, "with_it": 5.62}, "d_band_centre_of_the_bonded_atoms_when_clean_eV": -2.1, "largest_move_of_a_slab_atom_Å": 0.15, "wavenumbers_cm-1": "227 237 304 378 457 1123", "poses_and_their_eV_above_it_on_the_structures_mesh": [["B to 3 Ir; O to 2 Ir", 0.0], ["B to 2 Ir; O to 1 Ir", 0.21], ["B to 4 Ir; O to 1 Ir", 0.23]], "structure_Å": "B1 0.00 0.00 0.21; O2 -0.63 -0.77 1.14; Ir(s) -1.14 0.85 -1.38; Ir(s) 1.06 -0.95 -1.38; Ir(s) 1.33 1.63 -0.58; Ir(s) -2.58 -0.95 0.05; Ir(s) -0.41 -2.72 0.05"}, "run_times": ["a search for a fragment's poses with the learned potential PET-MAD (74 atoms): 94 s on 16 vCPUs (AMD EPYC).", "relaxations with a learned potential, and not DFT (74 atoms): 11 s on one shared H100.", "rev-vdW-DF2 relaxation of a slab, 6 runs (72 to 74 atoms): 37 to 491 s each on 16 vCPUs (AMD EPYC, Intel Xeon).", "rev-vdW-DF2 single point on a slab, with a search for lower electronic states, 3 runs (72 to 74 atoms): 23 to 480 s each on 16 vCPUs (AMD EPYC, Intel Xeon).", "r²SCAN+rVV10 single point on a slab, with a search for lower electronic states, 2 runs (72 to 74 atoms): 120 to 232 s each on 16 vCPUs (AMD EPYC).", "optB88-vdW single point on a slab, with a search for lower electronic states, 2 runs (72 to 74 atoms): 48 to 142 s each on 16 vCPUs (AMD EPYC, Intel Xeon).", "RPBE single point on a slab, with a search for lower electronic states, 2 runs (72 to 74 atoms): 37 to 42 s each on 16 vCPUs (AMD EPYC).", "rev-vdW-DF2 force constants of an adsorbate by finite differences in the DFT code (74 atoms): 199 s on 16 vCPUs (AMD EPYC)."]}